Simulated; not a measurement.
{"formula": "Ba8NiRh2", "space_group": "C2/m", "property": "electric field gradients and quadrupole couplings", "method": {"name": "r²SCAN+rVV10", "program": "our DFT code", "known_error": "These runs use our DFT code's usual PAW data, as the ground state did."}, "notes": ["The gradients are for atoms at rest. Vzz is the tensor's principal value of largest size. A coupling is the size of eQVzz/h, for the isotope's tabulated quadrupole moment Q (Stone, IAEA, INDC(NDS)-0833, 2021). A site's number counts its element's sites in the structure's order.", "The remaining notes are on the crystal's structure and ground state.", "r²SCAN+rVV10 can give a metal moments that are too large, or that the real one lacks, and can choose the wrong order."], "caution": "Some of these results are doubtful; see the notes after them.", "structure": {"cell": {"a": 14.608, "b": 9.01, "c": 7.561, "beta": 90.97}, "sites": [["Ba", "4i", 0.1306, 0, 0.3045], ["Ba", "4i", 0.3779, 0, 0.6933], ["Ba", "8j", 0.1325, 0.2377, 0.8356], ["Ni", "2a", 0, 0, 0], ["Rh", "4i", 0.2658, 0, 0.9804]], "relaxed_in": "r²SCAN+rVV10", "starting_structure": "a calculated one from the Alexandria database"}, "values": {"sites": {"Ba1": {"Vzz_1e21_V_per_m2": -3.34, "asymmetry": 0.69, "isotope": "137Ba", "quadrupole_coupling_size_MHz": 19.1, "highest_NQR_line_MHz": 10.2}, "Ba2": {"Vzz_1e21_V_per_m2": 2.82, "asymmetry": 0.23, "Vzz_axis": "towards a neighbouring Rh", "isotope": "137Ba", "quadrupole_coupling_size_MHz": 16.1, "highest_NQR_line_MHz": 8.11}, "Ba3": {"Vzz_1e21_V_per_m2": -3.96, "asymmetry": 0.43, "isotope": "137Ba", "quadrupole_coupling_size_MHz": 22.6, "highest_NQR_line_MHz": 11.6}, "Ni": {"Vzz_1e21_V_per_m2": 2.88, "asymmetry": 0.1, "isotope": "61Ni", "quadrupole_coupling_size_MHz": 11.3, "highest_NQR_line_MHz": 5.64}, "Rh": {"Vzz_1e21_V_per_m2": 4.56, "asymmetry": 0.69}}}, "ground_state": {"method": "r²SCAN+rVV10", "program": "our DFT code", "energy_above_hull_meV_per_atom": 78, "magnetic_order": "ferromagnetic", "kind_of_order_is_decided_in_this_method": false}, "notes_on_the_results": {"notes": ["The gradient at Ni is less sure than the known error says. In our repeats of gradients over 0.3 × 10²¹ V/m² that passed our other checks, our DFT code's and VASP's sizes differed by over a quarter at 17 of 48 sites of Ni, against 4% of the sites of most other elements.", "At Ni and Rh, a coarser mesh of k-points may change the gradient by up to a quarter, or by 0.04 × 10²¹ V/m² where it is small.", "The gradients are those of the magnetic state, whose order, uneven filling of the orbitals or slight distortion can give a site a gradient or an asymmetry that the structure's symmetry forbids. Where it makes a site's atoms differ, the largest is given. Vzz runs from −3.34 to +2.85 at Ba1, from +2.29 to +2.82 at Ba2, from −3.96 to −3.68 at Ba3, from +2.56 to +2.88 at Ni and from +4.40 to +4.56 at Rh. An NQR line leaves out the hyperfine field of that order, which would split it.", "The remaining notes are on the crystal's structure and ground state.", "The magnetic order is undecided, since a rougher run with opposed spins, which are slight within the atomic spheres, ended near or below parallel spins and wasn't followed up.", "In its magnetic order, a distortion shifts atoms by up to 0.01 Å, which is averaged out in the structure that is given."]}, "run_times": {"this_property": ["Our DFT code, r²SCAN+rVV10 single point with electric field gradients (22 atoms, 180 k-points, spin-polarised): 7.8 min on 16 vCPUs (Intel Xeon).", "Our DFT code, r²SCAN+rVV10 single point with electric field gradients on a coarser k-mesh as a check (22 atoms, 96 k-points, spin-polarised): 5.8 min on 16 vCPUs (Intel Xeon).", "Together these used 3.6 vCPU-hours."]}}